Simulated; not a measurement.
{"formula": "MgZn2(AsO4)2", "space_group": "P2_1/c", "property": "point defect", "of": {"defect": "Al on Mg's site"}, "method": {"name": "HSE06 supercell at one k-point, with the atoms held where r²SCAN left them after a search in PBEsol, and corrected for its size", "program": "VASP 6.6.1, with our DFT code for the band gap and the permittivities, and pydefect 0.10.1 for the correction"}, "notes": ["Charges from +1 to −1 were calculated, in a supercell of 78 atoms whose images lie 9.9 Å apart. There, at one mean-value k-point, away from Γ, VASP relaxed eleven defect structures with PBEsol, and then, with r²SCAN, the best at each charge that the defect held. A relaxation stops, often at its first step in the second functional, once it is predicted to gain under 4 meV more in the first or 8 meV in the second, and that gain is counted. One that runs out of steps may have up to 50 meV left. The size correction (after Kumagai and Oba) uses a static permittivity of 6.4 to 8.3 by axis.", "Only the nearest neighbours are listed, so longer bonds may be left out.", "The remaining notes are on the crystal's structure and ground state.", "The gap in r²SCAN is typically 20 to 30% too narrow, by our tests."], "caution": "Some of these results are doubtful; see the notes after them.", "structure": {"cell": {"a": 5.296, "b": 8.401, "c": 8.871, "beta": 119.76}, "sites": [["Mg", "2a", 0, 0, 0], ["Zn", "4e", 0.0175, 0.1388, 0.6127], ["As", "4e", 0.3536, 0.6939, 0.3062], ["O", "4e", 0.1762, 0.6278, 0.7436], ["O", "4e", 0.2132, 0.5668, 0.1357], ["O", "4e", 0.2753, 0.6365, 0.4595], ["O", "4e", 0.2847, 0.1982, 0.1155]], "relaxed_in": "r²SCAN", "starting_structure": "a calculated one from the Materials Project"}, "values": {"host_band_gap_eV": 4.89, "stable_charges": null, "transition_levels": [{"charges": "+1/-1", "above_valence_band_eV": null, "below_conduction_band_eV": null}]}, "ground_state": {"method": "r²SCAN", "program": "our DFT code", "energy_above_hull_meV_per_atom": 0, "magnetic_order": "none"}, "notes_on_the_results": {"notes": ["VASP then ran HSE06 on three of the defect's structures and on the perfect cell, with the atoms held. Those are the states that were stable in r²SCAN or might become so, and the hybrid hasn't tested any other charge. The valence-band top is the perfect cell's highest level, moved by r²SCAN's step from its k-point to the true top, and the gap of 4.9 eV is HSE06's by our DFT code.", "As the Fermi level rises through the gap, the defect's charge seems to go from +1 to −1. (+1/−1) isn't settled: at a charge of 0, the study in r²SCAN, with self-interaction taken out, traps its electron, and the hybrid binds it less than that study does, and by under 0.6 eV if at all, on a structure from that study. Whatever that state's energy, the charges +1 and −1 cross 4.59 eV above the valence-band top and 0.30 eV below the conduction-band bottom, so the donor level is at least that deep. The charge of −1 may not be stable at all, since the state at a charge of 0 may lie lower.", "Counting from the valence-band top, the study from r²SCAN's energies, in the same gap, has (+1/0) at 3.89 eV. That study's energy at a charge of 0 isn't plain r²SCAN's, whose self-interaction tends to spread a carrier. The trapped electron's energy is taken from its orbital, as calculated in the same structure without that carrier. Not all of that study's levels are settled.", "At a charge of +1, it has 6 O at 1.86 to 2.01 Å, where Mg had 6 O at 2.02 to 2.17 Å. At a charge of −1, it has 6 O at 1.74 to 2.09 Å, where Mg had 6 O at 2.02 to 2.17 Å, and one O atom has moved 0.8 Å off its site.", "With self-interaction taken out, the study in r²SCAN traps an electron 1.00 eV from the conduction-band bottom, at a charge of 0. Methods can differ by half an eV or more on such a carrier, even on one structure.", "These further numbers aren't settled. A state at a charge of 0 isn't counted, since a carrier is bound less than in r²SCAN with its self-interaction taken out. If it is counted, then by HSE06's own states, at +1, 0 and −1, the metastable (+1/0) lies 0.19 eV below the conduction-band bottom.", "No starting structure put a second electron into the first one's distortion, so a state with two may lie lower than any here, which would deepen its level or add one.", "HSE06 often makes so wide a gap too narrow, by a few tenths of an eV or, in the widest, by over 2 eV, so levels may lie further from one edge or both than is given, and one just inside the true gap may be missed."], "on_the_method": {"known_error": "Twenty donors' levels were 0.13 eV from measured ones on average, but the eight deeper than 0.1 eV were 0.3 off and the worst 1.2."}}, "run_times": {"this_property": ["Our DFT code, r²SCAN single point (26 atoms, 36 k-points): 28 s on 4 vCPUs (Intel Xeon).", "Our DFT code, HSE06 single point with band energies (26 atoms, 20 k-points, bands at 4 k-points): 2.4 min on 16 vCPUs (Intel Xeon).", "Our DFT code, r²SCAN single point with band energies (26 atoms, 60 k-points, bands at 4 k-points): 6 s on 16 vCPUs (AMD EPYC).", "Our DFT code, r²SCAN DFPT Γ-point phonons, permittivity and Born charges with their ground state (26 atoms, 36 k-points, further k-points of its own for the field's response): 1.9 min on 16 vCPUs (Intel Xeon).", "pydefect, finite-size charge corrections, 16 runs: 2 to 3 s each on 4 vCPUs (AMD EPYC), summing to 43 s.", "Its runs, timed or not, include those on the perfect crystal, and the semilocal search for the defect's structures."]}}